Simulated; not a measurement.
{"formula": "Nd2MgFeO6", "space_group": "P2_1/c", "property": "relaxed structure and formation energy", "method": {"name": "r²SCAN+U (U = 2.5 eV on Fe)", "program": "our DFT code", "known_error": "On oxides and halides with a U in our tests, it missed measured formation enthalpies by 0.03 eV per atom and volumes by 1% on average. Its competing phases and elements may have used any of our builds. Put on one zero, their energies agreed within 0.13 meV per atom in nine of ten, but about one magnetic run in fifty ended in another state."}, "notes": ["A learned potential took the relaxation's first steps, and DFT finished it. No distortion of lower symmetry was looked for, except any that an order of spins or orbitals brings, so the crystal may be unstable against one.", "The hull is built from a list of measured and predicted phases of these elements, in the same method. Most of those were relaxed by a learned potential and then loosely by DFT, which in a few left the potential's cell as it was.", "The energies of the metals with a U, and of O₂, F₂ and Cl₂, each have a shift that is fitted to measured formation enthalpies.", "A label such as O1 counts that element's sites, in the structure's order.", "The formation energy is relative to double hcp Nd, hcp Mg, Fe's fitted energy and O₂'s fitted energy.", "Our list of phases has no other structure of this formula, so none was compared.", "Nd is calculated as trivalent, with its 4f electrons held in the core, so their moment and levels are left out. Its PAW file is pslibrary's, regenerated with an added f projector that was set by agreement with VASP.", "Holding 4f in the core leaves false steps in formation energy from one lanthanide to the next. In our tests against measurement, and relative to La₂O₃, the sesquioxides in plain r²SCAN are bound too weakly by 0.4 eV for each Pr, 0.25 for Nd and 0.1 for Sm, and too strongly by up to 0.1 for Tb to Er and 0.2 for Tm. Gd's and Lu's, with 4f in the valence, are 0.15 and 0.2 too weak on that scale. The steps are smaller in alloys. The energy above the hull mostly cancels these steps. A frozen 4f shell overstates the lanthanides' contraction. In our r²SCAN tests against measured cells, insulators' volumes were typically 2% too large with Pr or Nd and 1 to 2% too small with Dy to Tm, against 0.5% too large with Y, La or Lu.", "Its gap is called direct or indirect in the zone of the magnetic cell, which is twice as large as the crystal's primitive cell and folds its bands.", "In our tests on oxides, the gap in r²SCAN with a U missed measured ones by 0.5 eV on average, and was about as often too wide as too narrow.", "r²SCAN+U can choose the wrong magnetic order, or give one to a crystal that really has none."], "caution": "Some of these results are doubtful; see the notes after them.", "values": {"formation_energy_eV_per_atom": -2.944, "energy_above_hull_meV_per_atom": 21, "band_gap_eV": 0.83, "gap_is_direct": false, "least_direct_gap_eV": 0.9, "density_g_per_cm3": 6.55, "volume_Å3_per_atom": 11.79, "magnetic_order_without_4f_moments": "antiferromagnetic", "kind_of_order_is_decided_in_this_method": true, "net_moment_without_4f_moments_μB_per_formula_unit": 0.0, "dimensions_of_bonding": 3, "is_polar": false, "nearest_neighbours_Å": {"Fe–O": 1.86, "Mg–O": 2.0, "Nd–O": 2.37}, "neighbours": {"Nd": "8 O at 2.37 to 2.69 Å [1 more O at 3.12 Å]", "Mg": "6 O (2 at 2.00, 2 at 2.06 and 2 at 2.14 Å) [MgO₆ octahedron]", "Fe": "6 O (2 at 1.86, 2 at 1.91 and 2 at 2.07 Å) [FeO₆ octahedron, uneven bonds]", "O1": "1 Fe at 1.91 Å, 1 Mg at 2.14 Å and 3 Nd (1 at 2.42, 1 at 2.56 and 1 at 2.67 Å)", "O2": "1 Mg at 2.00 Å, 1 Fe at 2.07 Å and 3 Nd (1 at 2.37, 1 at 2.56 and 1 at 2.69 Å)", "O3": "1 Fe at 1.86 Å, 1 Mg at 2.06 Å and 2 Nd at 2.39 and 2.45 Å"}, "shortest_distances_of_other_pairs_Å": {"Nd–Fe": 3.14, "Nd–Mg": 3.15, "Mg–Fe": 3.81, "Nd–Nd": 3.82}, "lowest_mixture_of_other_formulas": [{"formula": "NdFeO3", "space_group": "Pnma", "share_of_atoms": 0.5, "formation_energy_eV_per_atom": -2.806, "structure_is_from": "the Materials Project"}, {"formula": "Nd2O2(O2)", "space_group": "C2/m", "share_of_atoms": 0.3, "formation_energy_eV_per_atom": -3.175, "structure_is_from": "the Materials Project"}, {"formula": "MgO", "space_group": "Fm-3m", "share_of_atoms": 0.2, "formation_energy_eV_per_atom": -3.047, "structure_is_from": "the Materials Project"}], "energy_above_that_mixture_meV_per_atom": 21}, "structure": {"cell": {"a": 5.434, "b": 5.699, "c": 9.334, "beta": 125.35}, "sites": [["Nd", "4e", 0.2359, 0.0602, 0.7512], ["Mg", "2a", 0, 0, 0], ["Fe", "2d", 0.5, 0, 0.5], ["O", "4e", 0.1766, 0.1922, 0.4585], ["O", "4e", 0.2461, 0.701, 0.4523], ["O", "4e", 0.3467, 0.0199, 0.2631]], "relaxed_in": "r²SCAN+U (U = 2.5 eV on Fe)", "before_relaxation": {"source": "a calculated one from the Open Quantum Materials Database", "space_group": "P2_1/c", "cell": {"a": 5.421, "b": 5.658, "c": 9.36, "beta": 125.28}, "sites": [["Nd", "4e", 0.2364, 0.0585, 0.7512], ["Mg", "2a", 0, 0, 0], ["Fe", "2d", 0.5, 0, 0.5], ["O", "4e", 0.1751, 0.1939, 0.4582], ["O", "4e", 0.2462, 0.7025, 0.4523], ["O", "4e", 0.3463, 0.0196, 0.2616]]}}, "notes_on_the_results": {"notes": ["Through its 8 O, Nd shares faces with 1 Mg and 1 Fe, edges with 4 Nd, 2 Mg and 2 Fe, and corners with 6 Nd, 1 Mg and 1 Fe. Through its 6 O, Mg shares faces with 2 Nd, edges with 4 Nd, and corners with 2 Nd and 6 Fe. Through its 6 O, Fe shares faces with 2 Nd, edges with 4 Nd, and corners with 2 Nd and 6 Mg.", "Occupations of the d shells' natural orbitals, out of 1 for each spin, with U = 2.5 eV on Fe: Fe, majority 1.00 × 3, 0.99, 0.70 and minority 0.38, 0.32, 0.16, 0.15, 0.12.", "The electrons with a U may settle in several states, and this is the lowest that a search found in this cell."]}, "run_times": {"relaxation_and_ground_state": ["The learned potential PET-OMat, first guess at the structure, which DFT may not use (20 atoms): 10 s on 4 vCPUs (Intel Xeon).", "Our DFT code, r²SCAN+U single point, 4 runs (20 atoms): from 22 s to 42 s (both of those: 36 k-points, spin-polarised) on 4 vCPUs (Intel Xeon), summing to 1.9 min.", "Our DFT code, r²SCAN+U single point, 16 runs (spin-polarised): from 9 s (20 atoms, 72 k-points, light settings) to 74 s (40 atoms, 96 k-points) on 16 vCPUs (Intel Xeon), summing to 6.8 min.", "Our DFT code, r²SCAN+U search for the lowest filling of the orbitals, 2 runs (20 atoms, 12 k-points, spin-polarised, light settings): 1.8 to 2.5 min each on 4 vCPUs (Intel Xeon).", "Our DFT code, r²SCAN+U search for the lowest filling of the orbitals (40 atoms, 8 k-points, spin-polarised, light settings): 9 s on 16 vCPUs (Intel Xeon).", "Our DFT code, r²SCAN+U relaxation, 3 runs (spin-polarised): from 25 s (20 atoms, 36 k-points, 9 steps) to 1.8 min (40 atoms, 96 k-points, 5 steps) on 16 vCPUs (Intel Xeon), summing to 2.6 min.", "Our DFT code, r²SCAN+U single point with band energies, 2 runs (40 atoms, 96 k-points, spin-polarised): 2.0 min (bands at 68 k-points) and 2.8 min (bands at 175 k-points) on 16 vCPUs (Intel Xeon).", "Together these used 4.3 vCPU-hours."]}}